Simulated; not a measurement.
{"formula": "Tb2CuGe4O12", "space_group": "P-1", "property": "relaxed structure and formation energy", "method": {"name": "r²SCAN", "program": "our DFT code", "known_error": "On compounds of trivalent lanthanides with 4f in the core in our tests, it missed measured volumes by 1.5% and five formation enthalpies by 0.1 eV per atom on average. Its competing phases and elements may have used any of our builds. Put on one zero, their energies agreed within 0.13 meV per atom in nine of ten, but about one magnetic run in fifty ended in another state."}, "notes": ["A learned potential took the relaxation's first steps, and DFT finished it. No distortion of lower symmetry was looked for, except any that an order of spins or orbitals brings, so the crystal may be unstable against one.", "The hull is built from a list of measured and predicted phases of these elements, in the same method. Most of those were relaxed by a learned potential and then loosely by DFT, which in a few left the potential's cell as it was.", "A label such as Ge1 counts that element's sites, in the structure's order.", "Our list of phases has no other structure of this formula, so none was compared.", "Tb is calculated as trivalent, with its 4f electrons held in the core, so their moment and levels are left out. Its PAW file is pslibrary's, regenerated with an added f projector that was set by agreement with VASP.", "Holding 4f in the core leaves false steps in formation energy from one lanthanide to the next. In our tests against measurement, and relative to La₂O₃, the sesquioxides in plain r²SCAN are bound too weakly by 0.4 eV for each Pr, 0.25 for Nd and 0.1 for Sm, and too strongly by up to 0.1 for Tb to Er and 0.2 for Tm. Gd's and Lu's, with 4f in the valence, are 0.15 and 0.2 too weak on that scale. The steps are smaller in alloys. The energy above the hull mostly cancels these steps. A frozen 4f shell overstates the lanthanides' contraction. In our r²SCAN tests against measured cells, insulators' volumes were typically 2% too large with Pr or Nd and 1 to 2% too small with Dy to Tm, against 0.5% too large with Y, La or Lu. Tb's filled 4f level can really lie above the anions' bands, and narrow the gap greatly. Tb₂O₃'s measured optical gap is 3.8 eV (quoted by Gillen et al., arXiv:1208.0503), while in our test HSE06 gave 5.1 with Tb's 4f shell frozen.", "Its gap is called direct or indirect in the zone of the magnetic cell, which is twice as large as the crystal's primitive cell and folds its bands.", "r²SCAN can choose the wrong magnetic order, or give one to a crystal that really has none."], "caution": "Some of these results are doubtful; see the notes after them.", "values": {"formation_energy_eV_per_atom": -2.287, "energy_above_hull_meV_per_atom": 21, "band_gap_eV": 2.04, "gap_is_direct": false, "least_direct_gap_eV": 2.09, "density_g_per_cm3": 5.68, "volume_Å3_per_atom": 13.28, "magnetic_order_without_4f_moments": "antiferromagnetic", "kind_of_order_is_decided_in_this_method": false, "net_moment_without_4f_moments_μB_per_formula_unit": 0.0, "dimensions_of_bonding": 3, "is_polar": false, "nearest_neighbours_Å": {"Ge–O": 1.73, "Cu–O": 1.95, "Tb–O": 2.26}, "neighbours": {"Tb": "7 O at 2.26 to 2.57 Å", "Cu": "6 O (2 at 1.95, 2 at 1.96 and 2 at 2.83 Å) [CuO₄ square, angles 85 to 95°]", "Ge1 and Ge2": "4 O at 1.73 to 1.80 Å [GeO₄ tetrahedron, angles 92 to 117°]", "O1 and O2": "1 Ge at 1.73 to 1.74 Å and 2 Tb at 2.29 to 2.36 Å", "O3 and O4": "1 Ge at 1.73 Å, 1 Cu at 1.95 to 1.96 Å (Ge–O–Cu 133 to 137°) and 1 Tb at 2.26 to 2.33 Å", "O5": "2 Ge at 1.76 and 1.77 Å (123° apart) and 1 Cu at 2.83 Å", "O6": "2 Ge at 1.78 and 1.80 Å (141° apart) and 1 Tb at 2.57 Å"}, "shortest_distances_of_other_pairs_Å": {"Ge–Ge": 3.1, "Tb–Ge": 3.28, "Tb–Cu": 3.3, "Cu–Ge": 3.38, "Tb–Tb": 3.64}, "lowest_mixture_of_other_formulas": [{"formula": "Tb2CuGe2O8", "space_group": "Cm", "share_of_atoms": 0.684, "formation_energy_eV_per_atom": -2.535, "structure_is_from": "the Materials Project"}, {"formula": "GeO2", "space_group": "P4_2/mnm", "share_of_atoms": 0.316, "formation_energy_eV_per_atom": -1.818, "structure_is_from": "the Materials Project"}], "energy_above_that_mixture_meV_per_atom": 21}, "measured": ["Measured at an unlisted temperature: a = 4.896 Å, b = 7.249 Å, c = 8.012 Å, α = 65.97°, β = 86.68° and γ = 77.32° (Cascales and Monge, Journal of Alloys and Compounds 344, 379, 2002; COD 1531273). The relaxed volume is 0.3% smaller. In the measured cell, the relaxed fractional coordinates put every atom within 0.07 Å of its measured place.", "Measured: volume 13.33 Å³/atom (diffraction)."], "structure": {"cell": {"a": 4.919, "b": 7.232, "c": 7.943, "alpha": 66.4, "beta": 87.1, "gamma": 77.28}, "sites": [["Tb", "2i", 0.0481, 0.7685, 0.4533], ["Cu", "1a", 0, 0, 0], ["Ge", "2i", 0.4208, 0.3829, 0.7961], ["Ge", "2i", 0.4608, 0.1677, 0.2218], ["O", "2i", 0.2192, 0.4214, 0.608], ["O", "2i", 0.2293, 0.0653, 0.3875], ["O", "2i", 0.2474, 1.0058, 0.7985], ["O", "2i", 0.2522, 0.7736, 0.1905], ["O", "2i", 0.2659, 0.3053, 0.0103], ["O", "2i", 0.4157, 0.6546, 0.7148]], "relaxed_in": "r²SCAN", "before_relaxation": {"source": "a measured one from the Crystallography Open Database", "space_group": "P-1", "cell": {"a": 4.896, "b": 7.249, "c": 8.012, "alpha": 65.97, "beta": 86.68, "gamma": 77.32}, "sites": [["Tb", "2i", 0.042, 0.7692, 0.4529], ["Cu", "1a", 0, 0, 0], ["Ge", "2i", 0.4227, 0.3846, 0.7958], ["Ge", "2i", 0.4566, 0.1701, 0.2202], ["O", "2i", 0.2166, 0.425, 0.6131], ["O", "2i", 0.2271, 0.0659, 0.3864], ["O", "2i", 0.2472, 0.9997, 0.7988], ["O", "2i", 0.2531, 0.7757, 0.19], ["O", "2i", 0.2668, 0.3015, 0.008], ["O", "2i", 0.4278, 0.6494, 0.7177]]}}, "notes_on_the_results": {"notes": ["Through its 7 O, Tb shares edges with 2 Tb, 1 Cu and 1 Ge, and corners with 6 Ge. Through its 6 O, Cu shares edges with 2 Tb, and corners with 8 Ge. Through its 4 O, Ge1 shares an edge with 1 Tb, and corners with 2 Tb, 2 Cu and 2 Ge (Ge–O–Ge 123 to 141°). Through its 4 O, Ge2 shares corners with 4 Tb, 2 Cu and 2 Ge (Ge–O–Ge 123 to 141°).", "The formation energy is relative to hcp Tb (taken without spin, though weak 5d moments would lower that metal by about 20 meV per atom in r²SCAN with 4f frozen), fcc Cu, diamond Ge and O₂ molecules.", "The relaxed crystal is itself among the listed phases, one from the Materials Project, and the Materials Project or the COD lists a sample in its space group.", "The magnetic order is undecided, since the lowest states are too close to rank with confidence.", "The gap depends on the order: in r²SCAN and on the same k-points, another state, with a net moment of 1.0 μB per formula unit, has a gap that is 0.10 eV narrower.", "Without a U, the gap in r²SCAN of a compound with moments on an open d shell can be several times too narrow."]}, "run_times": {"relaxation_and_ground_state": ["Our DFT code, r²SCAN single point, 11 runs (spin-polarised): from 10 s (19 atoms, 32 k-points, light settings) to 65 s (38 atoms, 80 k-points) on 16 vCPUs (AMD EPYC), summing to 3.7 min.", "Our DFT code, r²SCAN single point, 5 runs (19 atoms, 30 k-points, light settings): from 16 s to 19 s (both of those: spin-polarised) on 4 vCPUs, summing to 88 s.", "Our DFT code, r²SCAN relaxation (19 atoms, 45 k-points, spin-polarised, 7 steps): 20 s on 16 vCPUs (AMD EPYC).", "Our DFT code, r²SCAN single point with band energies, 2 runs (38 atoms, 80 k-points, spin-polarised): 87 s (bands at 53 k-points) and 1.7 min (bands at 106 k-points) on 16 vCPUs (AMD EPYC).", "Together these used 2.0 vCPU-hours."]}}